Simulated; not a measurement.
{"step": "Mo((CH3)3CN)2(N(CH3)2)2* → Mo((CH3)3CN)(N(CH3)2)2* + (CH3)3CN*", "covered_by": "N(CH3)2*, 5 in the cell, or 3.0 a nm²", "face": "Mo(321)", "about": "Part of a network of reactions for the thermal atomic layer deposition of Mo on itself. The slab was cut from the crystal at rev-vdW-DF2's lattice (a = 3.149 Å), and is 8.2 Å thick, with its lowest 45% of atoms held. It has narrow (110) terraces, between close-packed steps. In rev-vdW-DF2's tests of this slab with Cl, CO and an adatom, a finer k-mesh than the energies' moved an energy of adsorption by up to 0.02 eV (0.9%), a wider cell (where the site was the same) by 0.010 eV (0.5%), and more held layers by 0.007 eV (0.4%), where the percentages are of those energies' mean size.", "method": "Plane-wave PAW DFT in our DFT code. rev-vdW-DF2 made the structures and vibrations, from starts that learned potentials proposed, and r²SCAN+rVV10, optB88-vdW and RPBE are single points on those structures. optB88-vdW is close kin to rev-vdW-DF2, so their agreement shows little. RPBE has no dispersion, so it binds large fragments too weakly, to the slab and to each other. A star marks what is adsorbed. Energies are electronic, with no zero-point energy unless they say so. PET-MAD ran with D3 dispersion. The slab is Mo99, with its lowest 45 atoms held, in a cell of 1.67 nm² by 27.5 Å, with a dipole correction. Its k-mesh is 2×2 shifted for structures and 2×2 shifted for energies, which are extrapolated from a Gaussian smearing of 0.2 eV. Each energy had a search for lower electronic states. rev-vdW-DF2's also tested for a magnet, and the other methods have spin only where it found one. In a bond or a structure the slab's atoms are marked (s) and the layer's (l), and z is from the slab's highest atom under the layer alone. Atoms count as bonded within 1.22 times the sum of their covalent radii plus 0.1 Å, and hollows of different stacking aren't told apart. Wavenumbers are with the slab held still, so by the reduced mass the stretch of a bond to one of its atoms is too low, by up to about half where that atom is much the lighter. The layer is held still too, so the stretch of a heavy atom's bond to one of its light atoms can be several times too low. The layer's copies are spectators, and whatever the equation names is added to them. Every structure has that same count, which stay whole on the slab but are arranged anew, and its energy is taken against the layer alone, as its own search arranged it, which needn't be the lowest way. What is added can squeeze the spectators into the rest of a small cell, which can cost more than on a wide face at this coverage. Only a metal atom that is added, bare or in a complex, may bond to spectators, and not if one of its ligands is their like. Any other bond to one counts as another species, and so as another step. Whether such a layer would form, or last at a process's temperature, isn't tested here. Each reactant and product is at its lowest found, in a cell of its own with the whole layer. But Mo((CH3)3CN)2(N(CH3)2)2* was sought by landing the free molecule, so a lower form may lie behind a barrier. A path may pass through such a form, and the values still count from the given one.", "the_layer_alone_in_rev-vdW-DF2": {"copies_by_their_bonds": {"N to 2 Mo": 5}}, "search": "The learned potential PET-MAD began 18 scans and 40 guesses with the bonds half made, tried tops in 64 further arrangements of the spectators, and refined the lowest. DFT tried 2 of its lowest paths, and a lower one may exist. Moves between sites, of the spectators too, are taken to be faster than the step.", "known_errors": ["Against 15 barriers of small molecules on Ru, Rh, Ir and NiAl, derived from measurements (three are those of functionals that match molecular beams, one of them RPBE), the mean absolute error was 0.41 eV (46% of the mean size) in rev-vdW-DF2, 0.50 (55%) in r²SCAN+rVV10, 0.35 (39%) in optB88-vdW and 0.16 (18%) in RPBE. On average rev-vdW-DF2 put the 7 from the gas 0.56 eV (77%) too low, the 5 splittings on the surface 0.29 eV (31%) too low and the 3 recombinations 0.28 eV (22%) too high. In rev-vdW-DF2, 29 differences between them of over 0.2 eV (0.87 on average) were 58% off, and 86% had the right sign. So rev-vdW-DF2 missed our pass mark (0.2 eV and 25%, with differences under 50% off and 85% right in sign). RPBE met it. Trends between faces are barely tested. No measured case had a halogen, a precursor or a large ligand, or was on Mo or a silicide.", "In all 26 whole reactions that were checked against tabulated enthalpies (of metal halides, carbonyls and RuO₄), all four methods put the way from the gaseous precursor to the film too far uphill, by a mean 1.6 to 1.9 eV a molecule (47% to 57% of the mean size). Their spread doesn't show this error, and how it's shared among the steps is unknown.", "That check is of clean faces. Among spectators only two values were checked, water's binding among O on Ru and CO's barrier to burning among O on Rh (with 0.44 of a layer, against the measured 0.5), and the mean absolute error was 0.18 eV (20% of the mean size) in rev-vdW-DF2, 0.33 (37%) in r²SCAN+rVV10, 0.18 (21%) in optB88-vdW and 0.27 (30%) in RPBE. These are too few for a pass.", "A lower arrangement may exist. A fragment that is no step's reactant has seldom had such a start.", "Of 161 random states and tops on covered faces, a search twice as long from another seed found one lower by over 0.1 eV for 29 (18%), by 1.12 eV at most, and only a higher one for 25. It found one for 1 of the 2 that had none.", "In 14 random cases with no spin in the narrower cells, VASP's r²SCAN+rVV10 gave the saddles' heights over their two ends within 0.008 eV of this program's on average (1.0% of their mean size), and 0.04 eV at worst."], "outcome": "The top is a saddle that was converged on DFT's forces, with a negative curvature along its mode. DFT relaxations from its two sides gave the structures before and after it. Those could stop at 0.05 eV/Å, so either may be a shelf and no true minimum.", "top_above_the_reactants_eV": {"covered": {"rev-vdW-DF2": 1.28, "r²SCAN+rVV10": 0.65, "optB88-vdW": 1.65, "RPBE": 7.38, "range": "6.73 eV, 246% of their mean size (1.00 eV without RPBE)"}}, "top_above_the_free_molecule_eV": {"covered": {"rev-vdW-DF2": 0.68, "r²SCAN+rVV10": -0.05, "optB88-vdW": 0.76, "RPBE": 7.78, "range": "7.83 eV, 338% of their mean size (0.81 eV without RPBE)", "signs": "differ"}}, "rates": {"about": "By transition-state theory, at kT/h over the highest in free energy of the top and the two sides, with no tunnelling, diffusion or count of equivalent paths. Where two fragments meet, a constant is per site, and is to be multiplied by both coverages. The adsorbate's atoms vibrate harmonically on a rigid slab, with imaginary modes and those under 50 cm⁻¹ raised to that, which understates the entropy of what is loosely bound. They leave out the layer's own vibrations and the entropy of its arrangements. The products apart have no energy here, so no rise to them is counted.", "°C": [200, 300, 400], "forward": {"rev-vdW-DF2_zero_point_change_to_the_top_eV": 0.08, "rev-vdW-DF2_prefactor_over_the_top_at_300_°C_per_s": "6.4e+05", "log10_rate_constant_per_s": {"rev-vdW-DF2": [-8.4, -6.1, -4.5], "r²SCAN+rVV10": [-1.8, -0.7, 0.1], "optB88-vdW": [-12.4, -9.4, -7.3], "RPBE": [-73.4, -59.8, -50.2], "range": [71.6, 59.1, 50.3], "range_without_RPBE": [10.6, 8.7, 7.4]}}, "from_the_gas": {"about": "Of an ideal gas that is trapped at every collision, and then either leaves or takes this step, on 15 sites a nm². It assumes a free way to where the path begins, which may be a ready hole in the layer, so the real chance may be orders of magnitude lower.", "collisions_per_site_and_s_at_10_Pa": [4500.0, 4100.0, 3700.0], "log10_chance_per_collision_if_the_way_in_is_free": {"rev-vdW-DF2": [-22.0, -20.6, -19.6], "r²SCAN+rVV10": [-14.2, -14.1, -14.1], "optB88-vdW": [-22.8, -21.3, -20.2], "RPBE": [-97.6, -83.0, -72.7], "range": [83.4, 68.9, 58.6], "range_without_RPBE": [8.6, 7.2, 6.1]}}}, "in_rev-vdW-DF2": {"apart": {"Mo((CH3)3CN)2(N(CH3)2)2*": "it lies clear of the slab"}, "along_the_path": {"before": {"eV_against_the_top_on_the_structures_mesh": -0.01, "parting_Mo1–N29_Å": 2.38, "bonded": "Mo to 6 Mo; N to 2 Mo (×2); N to 1 Mo (×2); C to 1 Mo; H to 1 Mo"}, "top": {"eV_against_the_top_on_the_structures_mesh": 0.0, "parting_Mo1–N29_Å": 2.57, "bonded": "Mo to 6 Mo; N to 2 Mo (×2); N to 1 Mo (×2); C to 1 Mo; H to 1 Mo"}, "after": {"eV_against_the_top_on_the_structures_mesh": -1.44, "parting_Mo1–N29_Å": 3.59, "bonded": "Mo to 6 Mo; N to 2 Mo (×2); N to 1 Mo (×2); C to 1 Mo; H to 1 Mo"}}, "at_the_top": {"bonds_to_the_slab_Å": {"Mo1–Mo(s)": [2.56, 2.81, 2.85, 3.09, 3.22, 3.3], "N15–Mo(s)": [2.03, 2.17], "N29–Mo(s)": [2.07, 2.1], "N34–Mo(s)": [2.28], "C35–Mo(s)": [2.52], "H37–Mo(s)": [2.05], "N43–Mo(s)": [2.25]}, "own_bonds_Å": {"C2–C6": 1.54, "C6–C7": 1.54, "C6–C11": 1.54, "Mo1–N15": 2.2, "C6–N15": 1.51, "C16–C20": 1.54, "C20–C21": 1.53, "C20–C25": 1.54, "Mo1–N29": 2.57, "C20–N29": 1.5, "Mo1–N34": 2.14, "C30–N34": 1.48, "N34–C35": 1.45, "C35–H37": 1.15, "Mo1–N43": 2.2, "C39–N43": 1.46, "N43–C44": 1.46}, "bader_charge_e": -2.06, "bader_charges_e": {"Mo1": 1.0, "C2": 0.02, "C6": 0.33, "C7": -0.02, "C11": 0.0, "N15": -1.19, "C16": 0.01, "C20": 0.34, "C21": 0.01, "C25": 0.02, "N29": -1.16, "C30": 0.29, "N34": -1.09, "C35": 0.21, "C39": 0.3, "N43": -1.1, "C44": 0.31}, "work_function_eV": {"the_layer_alone": 3.42, "with_it": 2.88}, "wavenumbers_cm-1": "7 90 95 101 121 126 137 142 151 165 178 185 191 198 209 218 220 227 238 239 252 259 272 278 288 304 311 321 330 342 349 369 375 386 401 418 427 440 445 458 486 507 511 519 534 537 567 580 610 763 770 850 866 891 894 902 904 911 935 949 959 978 998 1002 1006 1015 1018 1033 1065 1093 1119 1123 1130 1134 1138 1169 1174 1182 1191 1194 1203 1294 1331 1336 1338 1341 1356 1362 1365 1370 1375 1383 1397 1400 1404 1408 1410 1416 1418 1423 1430 1436 1438 1443 1446 1451 1452 1474 1481 1488 1520 2405 2752 2777 2782 2801 2828 2888 2910 2921 2922 2927 2938 2940 2945 2950 2976 2985 2986 2991 3009 3019 3033 3038 3046 3048 3087 3098 3113 3132 3148", "to_the_nearest_spectators_Å": ["H42–H(l) 1.86", "H10–H(l) 1.91", "H37–H(l) 2.02"], "structure_Å": "Mo1 0.00 0.00 0.89; C2 0.00 -2.26 4.06; H3 -0.77 -1.47 4.01; H4 0.93 -1.82 4.42; H5 -0.33 -2.98 4.83; C6 0.11 -3.00 2.72; C7 -1.13 -3.91 2.70; H8 -1.24 -4.43 1.72; H9 -0.98 -4.71 3.45; H10 -2.05 -3.38 2.93; C11 1.29 -3.98 2.67; H12 2.21 -3.54 2.26; H13 1.50 -4.40 3.67; H14 1.02 -4.80 2.00; N15 0.17 -2.11 1.49; C16 3.38 -1.63 3.35; H17 3.95 -2.18 2.60; H18 4.02 -1.48 4.24; H19 2.54 -2.25 3.66; C20 2.92 -0.26 2.80; C21 4.13 0.68 2.95; H22 4.53 0.62 3.97; H23 3.84 1.71 2.76; H24 4.93 0.42 2.24; C25 1.82 0.33 3.69; H26 0.82 -0.01 3.39; H27 1.82 1.43 3.66; H28 1.97 0.04 4.75; N29 2.51 -0.32 1.35; C30 -0.26 2.61 2.53; H31 -0.74 1.83 3.13; H32 0.50 3.08 3.18; H33 -1.00 3.38 2.27; N34 0.39 2.06 1.31; C35 1.73 2.62 1.26; H36 2.37 2.04 0.57; H37 1.69 3.74 1.02; H38 2.24 2.63 2.24; C39 -2.69 0.98 2.20; H40 -2.37 1.98 1.93; H41 -2.41 0.75 3.26; H42 -3.78 0.95 2.14; N43 -2.17 -0.01 1.26; C44 -2.80 -1.24 1.72; H45 -2.53 -2.10 1.08; H46 -2.51 -1.45 2.77; H47 -3.90 -1.14 1.66; Mo(s) -0.78 -0.83 -1.68; Mo(s) 1.55 0.55 -1.73; Mo(s) -2.74 0.79 -0.77; Mo(s) -0.45 2.24 -0.81; Mo(s) -0.67 -2.97 -0.15; Mo(s) 1.69 -1.70 0.00; Mo(s) 3.92 -0.24 -0.16; Mo(s) 1.93 3.67 -1.02; H(l) -4.28 2.42 3.15; H(l) -3.95 -3.42 3.11; H(l) 1.42 4.94 2.62"}}, "notes": ["Mo((CH3)3CN)2(N(CH3)2)2* is bound differently on the clean face (Mo to 5 Mo; N to 1 Mo (×4); C to 1 Mo; H to 1 Mo), so the two faces' values are of unlike states.", "In RPBE the reactant lies above the free molecule at this structure, so barriers and rates from that state mean little there."], "doubts": ["The barrier to getting through the layer from the gas has no estimate here, and may be what limits this step.", "Some of these results are doubtful; see the notes after them."], "notes_on_the_results": {"doubts": ["Mo((CH3)3CN)2(N(CH3)2)2* had the program's warning on its electronic state: density in vacuum.", "In rev-vdW-DF2 1 of 6 starts of Mo((CH3)3CN)2(N(CH3)2)2* didn't stay as they were. The lowest of those became Mo((CH3)3CN)(N(CH3)2)2* + (CH3)3CN*, 0.19 eV below the given state, which may be short-lived.", "In rev-vdW-DF2 3 of 7 starts of Mo((CH3)3CN)2(N(CH3)2)2* on the clean face didn't stay as they were. The lowest of those became Mo((CH3)3CN)2(N(CH3)2)* + N(CH3)2*, 1.67 eV below the given state, which may be short-lived.", "On a rigid slab the saddle has no imaginary mode, so its lowest one is left out of the rates."]}, "run_times": ["a search for a fragment's layers with the learned potential PET-MAD (216 atoms): 6,592 s on 16 vCPUs (Intel Xeon).", "anneals by molecular dynamics, and relaxations with a learned potential, and not DFT (144 atoms): 97 s on one shared H100.", "relaxations with a learned potential, and not DFT (144 atoms): 2 s on one shared H100.", "rev-vdW-DF2 relaxation of a slab in our DFT code, 4 runs (144 atoms): 239 to 516 s each on 16 vCPUs (AMD EPYC, Intel Xeon).", "rev-vdW-DF2 single point on a slab in our DFT code, with a search for lower electronic states, 3 runs (144 to 191 atoms): 69 to 1,464 s each on 16 vCPUs (AMD EPYC, Intel Xeon).", "a search for a fragment's poses with the learned potential PET-MAD (146 atoms): 4,624 s on 16 vCPUs (Intel Xeon).", "a search for a step's saddles with the learned potential PET-MAD, 2 runs (146 to 191 atoms): 1,577 to 3,955 s each on 16 vCPUs (Intel Xeon).", "a search for a fragment's poses among spectators with the learned potential PET-MAD (191 atoms): 3,118 s on 16 vCPUs (AMD EPYC).", "rev-vdW-DF2 search for a saddle and its ends in our DFT code, with the learned potential PET-MAD choosing the steps (191 atoms): 16,642 s on 16 vCPUs (Intel Xeon).", "r²SCAN+rVV10 single point on a slab in our DFT code, with a search for lower electronic states, 2 runs (144 to 191 atoms): 340 to 1,477 s each on 16 vCPUs (AMD EPYC, Intel Xeon).", "optB88-vdW single point on a slab in our DFT code, with a search for lower electronic states, 2 runs (144 to 191 atoms): 101 to 115 s each on 16 vCPUs (AMD EPYC, Intel Xeon).", "RPBE single point on a slab in our DFT code, with a search for lower electronic states, 2 runs (144 to 191 atoms): 95 to 98 s each on 16 vCPUs (Intel Xeon).", "rev-vdW-DF2 force constants of an adsorbate by finite differences in our DFT code, 8 runs (191 atoms): 1,235 to 7,968 s each on 16 vCPUs (AMD EPYC, Intel Xeon)."]}